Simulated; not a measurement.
{"formula": "W5Mo", "space_group": "C2/m", "property": "electric field gradients and quadrupole couplings", "method": {"name": "r²SCAN", "program": "dft", "known_error": "In our tests on 74 crystals, 83 quadrupole couplings of various elements lay typically 10% from the measured ones, and within 25% four times in five, though small ones can be far off."}, "notes": ["The gradients are for atoms at rest. Vzz is the tensor's principal value of largest size. A coupling is the size of eQVzz/h, for the isotope's tabulated quadrupole moment Q (Stone, IAEA, INDC(NDS)-0833, 2021). A site's number counts its element's sites in the structure's order.", "Spin–orbit coupling is left out, which can move the gradients at and beside W. In our tests it moved some heavy elements' by next to nothing, and Bi's in Bi₂Se₃ by over half.", "We haven't compared a gradient at W1, W2 and W3 with measurement, so the known error doesn't cover it."], "caution": "Some of these results are doubtful; see the notes after them.", "structure": {"cell": {"a": 10.012, "b": 3.165, "c": 6.332, "beta": 108.42}, "sites": [["W", "2a", 0, 0, 0], ["W", "4i", 0.3332, 0, 0.1669], ["W", "4i", 0.3336, 0, 0.6665], ["Mo", "2c", 0, 0, 0.5]], "relaxed_in": "r²SCAN", "starting_structure": "a calculated one from the Alexandria database"}, "values": {"sites": {"W1": {"Vzz_1e21_V_per_m2": 1.62, "asymmetry": 0.71}, "W2": {"Vzz_1e21_V_per_m2": -2.14, "asymmetry": 0.35}, "W3": {"Vzz_1e21_V_per_m2": 2.02, "asymmetry": 0.81}, "Mo": {"Vzz_1e21_V_per_m2": -0.42, "asymmetry": 0.95, "Vzz_axis": "along b", "isotope": "95Mo", "quadrupole_coupling_size_MHz": 0.221, "highest_NQR_line_MHz": 0.059}}}, "ground_state": {"method": "r²SCAN", "program": "dft", "energy_above_hull_meV_per_atom": 8, "magnetic_order": "none"}, "notes_on_the_results": {"notes": ["At Mo, a coarser mesh of k-points changes the gradient by 24%.", "By Löwdin's projections, Mo's d orbitals hold 5.31 electrons, and dxy + dx²−y² − (dxz + dyz)/2 − dz² is −0.02, with z along the axis of Vzz. These counts move charge from anions to cations, so they compare only between sites with like neighbours, and to about 0.03 electron. A positive imbalance makes Vzz more positive, but uneven p orbitals, which aren't counted, often outweigh it.", "At W1, W2 and W3, a coarser mesh of k-points may change the gradient by up to a quarter, or by 0.04 × 10²¹ V/m² where it is small.", "Where the asymmetry is near 1, Vzz's sign and axis say little."]}, "run_times": {"this_property": ["r²SCAN single point with electric field gradients, 2 runs (6 atoms): 18 s (3,888 k-points) and 18 s (1,920 k-points) on 16 vCPUs (Intel Xeon).", "r²SCAN single point (6 atoms, 972 k-points): 31 s on 4 vCPUs (Intel Xeon).", "Together these used 12 vCPU-minutes."]}}